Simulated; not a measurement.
{"formula": "CsBr", "space_group": "Pm-3m", "property": "a first look at the mean thermal expansion and, from orthorhombic up, each axis's", "method": {"name": "quasi-harmonic phonons in a learned potential, starting from the crystal as relaxed in r²SCAN+rVV10", "program": "the learned potential PET-OMAD", "settings": {"potential": "PET-OMAD"}, "run_in": "PET-OMAD", "by_quantity": ["bulk modulus: PET-OMAD, Reuss's bound at 300 K, on a structure that the potential relaxed and DFT didn't", "Grüneisen parameter, linear thermal expansion: PET-OMAD, quasi-harmonic to first order, on a structure that the potential relaxed and DFT didn't, at 300 K", "heat capacity: PET-OMAD, quasi-harmonic to first order, at constant pressure, on a structure that the potential relaxed and DFT didn't, at 300 K"], "in_general": "The potential, not DFT, relaxes the crystal, whose phonons are calculated with it pulled and pushed. Grüneisen's relation gives the expansion, at the volume of 0 K. A potential's phonons can change erratically with strain. Which axis expands most is often wrong. The potential gives the forces and stresses. Our own scripts relax the crystal and take its compliance and force constants by finite differences, phonopy interpolates those, and the scripts sum over the modes.", "caveats": ["This first-order formula was chosen here over the full quasi-harmonic one because it matched measured expansions better, and this crystal may have been among those compared."]}, "structure": {"cell": {"a": 4.261}, "sites": [["Cs", "1a", 0, 0, 0], ["Br", "1b", 0.5, 0.5, 0.5]], "relaxed_in": "r²SCAN+rVV10", "starting_structure": "a measured one from the Crystallography Open Database"}, "values": {"mean_linear_thermal_expansion_at_300_K_by_a_learned_potential_in_10⁻⁶/K": 53.9, "mean_linear_thermal_expansion_from_300_to_1000_K_by_a_learned_potential_in_10⁻⁶/K": null, "mean_Grüneisen_parameter_at_300_K_by_a_learned_potential": 2.26, "thermal_pressure_coefficient_at_300_K_by_a_learned_potential_in_MPa/K": 2.43, "Reuss_bulk_modulus_at_300_K_by_a_learned_potential_in_GPa": "12.1 (and 15.5 at 0 K without vibrations)", "heat_capacity_at_constant_pressure_at_300_K_by_a_learned_potential_in_J/(K·mol_of_atoms)": 27.5, "thermal_expansion_along_a_at_300_K_by_a_learned_potential_in_10⁻⁶/K": 53.9, "thermal_expansion_along_b_at_300_K_by_a_learned_potential_in_10⁻⁶/K": 53.9, "thermal_expansion_along_c_at_300_K_by_a_learned_potential_in_10⁻⁶/K": 53.9}, "notes_on_the_results": {"notes": ["Thermal expansion, quasi-harmonic to first order, in the learned potential PET-OMAD, which learned PBEsol. The potential itself relaxed the crystal, to 38.04 Å³ per atom, and every value here is for that structure, which DFT didn't relax. The phonons are on a dense mesh, with the crystal pulled and pushed a little. It leaves out electrons, spins, defects, melting and other changes of phase, and any anharmonicity beyond the modes' shift with strain.", "At 300 K the mean linear coefficient is 53.9 × 10⁻⁶/K. The mean coefficient is 51.0 at 100 K and 53.4 at 200 K. By 400 K its mean length has changed by over 1.7%, beyond which this first-order theory isn't trusted. At face value, and if the crystal stays solid, it gives an average of 54.1 from 300 to 1000 K, which isn't counted as a result. The modes and the stiffness are kept as at 0 K, so a real crystal's coefficient usually rises further when hot.", "At 300 K the coefficient is the mean Grüneisen parameter, 2.26, times the heat capacity, 1.07 J/(K cm³), over three times the bulk modulus, 15.0 GPa by Reuss's bound, all at the volume that zero-point motion gives at 0 K. The first two multiply to the thermal pressure coefficient, by which the pressure rises at fixed volume: 2.43 MPa/K.", "The lowest third of the modes, at 39 cm⁻¹ on average and with 84% of their kinetic energy on Cs, have a Grüneisen parameter of 2.20, and add 17.6 × 10⁻⁶/K to the mean coefficient. For the middle third (59 cm⁻¹, 56% on Br) those are 2.29 and 18.2, and for the highest (78 cm⁻¹, 78% on Br) 2.29 and 18.1.", "Zero-point motion changes the static crystal's volume by +0.67%, and warming to 300 K by a further +4.33%. That takes the bulk modulus from the static crystal's 15.5 GPa to 12.1. The heat capacity at 300 K is 24.8 J/(K·mol of atoms) at constant volume, and 27.5 at constant pressure."]}, "run_times": {"this_calculation": ["The learned potential PET-OMAD, relaxation (2 atoms): 11 s on 4 vCPUs (AMD EPYC).", "The learned potential PET-OMAD, relaxation, and quasi-harmonic phonons in supercells (2-atom unit cell): 20 s on 4 vCPUs (AMD EPYC).", "Together these used 2.1 vCPU-minutes."]}}